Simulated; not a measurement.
{"formula": "Ca4GdO(BO3)3", "space_group": "Cm", "property": "surface energy and band edges", "of": {"face": "(0 2 1)", "terminations": ["O, with Ca at 0.20 Å, O at 0.44 Å and B at 0.78 Å beneath it as cut", "O, with Ca at 1.02 Å beneath it as cut"]}, "method": {"name": "r²SCAN on a slab", "program": "dft"}, "notes": ["The cut isn't flat, but goes round some atoms.", "The cut breaks 15.6 Ca–O (2.32 to 2.85 Å) and 4.3 Gd–O (2.26 to 2.42 Å) bonds per nm², for the two new faces together.", "The slab's two sides differ, so its energy and stress are their means, and any pair of numbers is in the order of the terminations.", "The slab is bare and stoichiometric. A learned potential (PET-OMat, with Tb for Gd) chose its cut.", "The remaining notes are on the crystal's structure and ground state.", "The gap in r²SCAN is typically 20 to 30% too narrow, by our tests.", "r²SCAN can choose the wrong magnetic order, or give one to a crystal that really has none."], "caution": "Some of these results are doubtful; see the notes after them.", "values": {"mean_surface_energy_J_per_m2": null, "ionisation_energy_eV": null, "electron_affinity_eV": null}, "structure": {"cell": {"a": 8.077, "b": 15.998, "c": 3.552, "beta": 101.28}, "sites": [["Ca", "4b", 0, 0.1127, 0], ["Ca", "4b", 0.1227, 0.3175, 0.3293], ["Gd", "2a", 0.3592, 0, 0.6728], ["B", "2a", 0.7341, 0, 0.3733], ["B", "4b", 0.3093, 0.1944, 0.7549], ["O", "2a", 0.1855, 0, 0.0924], ["O", "2a", 0.5599, 0, 0.2765], ["O", "4b", 0.1521, 0.1718, 0.5572], ["O", "4b", 0.3201, 0.4253, 0.4214], ["O", "4b", 0.3279, 0.269, 0.9502], ["O", "4b", 0.4472, 0.1429, 0.7527]], "relaxed_in": "r²SCAN", "starting_structure": "a measured one from the Crystallography Open Database", "slab": {"atoms": 216, "thickness_A": 19.2, "surface_cell": {"a": 9.34, "b": 15.5, "gamma": 103.3}}}, "ground_state": {"method": "r²SCAN", "program": "dft", "energy_above_hull_meV_per_atom": 0, "magnetic_order": "antiferromagnetic"}, "notes_on_the_results": {"notes": ["As cut, the slab has an electric field inside, from a polar cut or from charge that passes between its sides, and it wasn't relaxed. Another termination of this face needn't have one. Such a field tilts a slab's levels, and makes its energy depend on its thickness. So its figures are unreliable, and none is given as a value."], "on_the_method": {"known_error": "None applies, since it gives no value."}}, "run_times": {"this_property": ["The learned potential PET-OMat, first guess at the structure, which DFT may not use (36 atoms): 14 s on 4 vCPUs (AMD EPYC).", "The learned potential PET-OMat, screening and relaxations of candidate slabs, 10 runs: from 6 s (at most 96 atoms) to 8.7 min (at most 200 atoms, 8 faces) on 16 vCPUs, summing to 28 min.", "r²SCAN single point, 23 runs (spin-polarised): from 18 s (36 atoms, 36 k-points) to 33 min (108 atoms, 49 k-points, cell with vacuum) on 16 vCPUs, summing to 3.8 h.", "r²SCAN single point, 5 runs (spin-polarised, cell with vacuum): from 6.5 min (108 atoms, 49 k-points) to 24 min (180 atoms, 28 k-points) on 32 vCPUs (AMD EPYC), summing to 75 min.", "r²SCAN single point with band energies, 2 runs (36 atoms, bands at 1 k-point, spin-polarised): 26 s (12 k-points) and 30 s (3×3×3 k-mesh) on 16 vCPUs (Intel Xeon).", "HSE06 single point with band energies (36 atoms, 12 k-points, bands at 2 k-points, spin-polarised): 1.9 min on 16 vCPUs (Intel Xeon).", "Together these used 108 vCPU-hours.", "These runs were for 9 cuts of its faces together."]}}